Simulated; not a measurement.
{"formula": "RaLa2ZnO5", "space_group": "I4/mcm", "property": "refractive index and optical absorption", "method": {"name": "r²SCAN by independent particles, moved to HSE06's gap, without excitons, local fields, phonons or spin–orbit coupling", "program": "dft", "known_error": "In our tests on 54 crystals with direct gaps over 1.2 eV, it missed the refractive index measured below the gap by 3% on average, while Abbe numbers were about a quarter too high, and absorption near the edge was often only half the measured."}, "notes": ["r²SCAN misplaces the f levels of La, so the transitions from or to them are unreliable.", "Coordinates of k are in the reciprocal axes of the conventional cell.", "The remaining notes are on the crystal's structure and ground state.", "Nearly all the compounds of Ra from which the hull is built are copies of like elements' compounds, so a missing competing phase is likelier than usual.", "The gap in r²SCAN is typically 20 to 30% too narrow, by our tests."], "values": {"refractive_index_at_long_wavelengths": 2.04, "electronic_permittivity": 4.16, "refractive_index_at_589_nm": 2.08, "refractive_index_at_589_nm_by_polarisation": {"across c": 2.09, "along c": 2.07}, "birefringence_at_long_wavelengths": 0.018, "birefringence_at_589_nm": 0.02, "abbe_number": 38, "onset_of_direct_absorption_at_1_per_μm_eV": 5.34, "onset_above_band_gap_eV": 0.69, "onset_of_direct_absorption_at_10_per_μm_eV": 5.82, "direct_absorption_at_589_nm_per_μm": 0, "efficiency_of_an_ideal_solar_cell_0.5_μm_thick_by_direct_absorption_percent": 0.0}, "structure": {"cell": {"a": 6.946, "c": 11.699}, "sites": [["Ra", "4a", 0, 0, 0.25], ["La", "8h", 0.1755, 0.6755, 0], ["Zn", "4b", 0, 0.5, 0.25], ["O", "4c", 0, 0, 0], ["O", "16l", 0.1428, 0.6428, 0.3677]], "relaxed_in": "r²SCAN", "starting_structure": "a guess, made by putting other elements into another crystal's structure, with its cell estimated from like compounds, by learned potentials and a fit to DFT's volumes"}, "ground_state": {"method": "r²SCAN", "program": "dft", "energy_above_hull_meV_per_atom": 0, "magnetic_order": "none"}, "notes_on_the_results": {"notes": ["Every transition is moved up by 1.06 eV, which makes the least direct gap 4.93 eV, as in HSE06. The band gap in HSE06 is 4.65 eV, and without phonons nothing is absorbed between the two.", "The transition across r²SCAN's least direct gap, at a point near k = (0, 0, 0.34), is weak: its Kane energy 2|p|²/m is 0.05 eV, as a mean over polarisations (0.08 across c and 0.00 along c). That is summed over the 2 transitions within about 0.03 eV of the lowest. The first transition at that point whose mean Kane energy is 1 eV or more lies 0.75 eV higher.", "Direct absorption that is under 1 per μm, but can still matter in a thick piece, begins at the least direct gap of 4.93 eV.", "Some polarisation reaches 1 per μm at 5.33 eV, and at 5.48 eV all of them do, a spread of 0.15 eV. By axis, it is first reached at 5.33 eV across c and 5.48 eV along c.", "Up to 12 eV, the mean ε₂, smoothed by 0.1 eV, has a peak of 6.0 at 7.7 eV.", "Spin–orbit coupling, which is left out, narrows the band gap by 0.06 eV, but hardly changes the least direct one.", "The onsets share the error of HSE06's gap. In our tests on crystals other than halides to which it gave 4 to 6 eV, HSE06 missed 14 measured band gaps by 0.4 eV on average, nearly always too narrow, and 28 edges of absorption by as much, either way."]}, "run_times": {"this_property": ["HSE06 single point with band energies (18 atoms, 16 k-points, bands at 4 k-points): 15 s on 16 vCPUs (AMD EPYC).", "r²SCAN single point with independent-particle optics, 2 runs (18 atoms, 75 k-points): 26 s (1 k-point for the optics, 91 empty bands) and 6.0 min (117 empty bands, k·p interpolation between the k-points) on 4 vCPUs (Intel Xeon).", "Together these used 30 vCPU-minutes."]}}